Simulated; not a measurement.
{"formula": "RbSc(SeO3)2", "space_group": "P6_3mc", "property": "lattice thermal conductivity", "of": {"temperature_K": 300}, "method": {"name": "the phonons' Boltzmann equation with three-phonon, four-phonon and isotope scattering, and wave-like tunnelling between branches, on forces from r²SCAN", "program": "The DFT code, phono3py 4.13 and FourPhonon 1.3, with our own scripts for the force constants", "known_error": "In our tests near 300 K, some in PBEsol, crystals that were too anharmonic for this method or had imaginary modes came out at 0.3 to 4 times the measured value."}, "notes": ["An element's sites are numbered in the order in which the structure lists them.", "Wavevectors q are in the reciprocal axes of the conventional cell.", "The remaining notes are on the crystal's structure and ground state.", "The gap in r²SCAN is typically 20 to 30% too narrow, by our tests."], "caution": "Some of these results are doubtful; see the notes after them.", "structure": {"cell": {"a": 5.622, "c": 12.263}, "sites": [["Rb", "2b", "1/3", "2/3", 0], ["Sc", "2b", "1/3", "2/3", 0.3092], ["Se", "2a", 0, 0, 0.3441], ["Se", "2b", "1/3", "2/3", 0.6527], ["O", "6c", 0.1559, 0.8441, 0.4084], ["O", "6c", 0.4904, 0.5096, 0.7119]], "relaxed_in": "r²SCAN", "starting_structure": "a measured one from the Crystallography Open Database"}, "values": {"conductivity_W_per_m_K": null}, "ground_state": {"method": "r²SCAN", "program": "dft", "energy_above_hull_meV_per_atom": 0, "magnetic_order": "none"}, "notes_on_the_results": {"notes": ["The conductivity isn't settled, since the calculation gives its phonons a mean width of 13.0% of their frequencies, which is too wide for the method, whose limit is 8%. That width may be the method's error, since the crystal has stiff bonds, with phonons up to 917 cm⁻¹, and where such bonds swing, as in a molecular ion, this method can overstate four-phonon scattering. Without four-phonon scattering, whose calculated rates are unsure once they are so high, the mean width would be 5.3%. The fitted force constants give no imaginary phonon.", "The solution itself came to 0.93 W/(m K), as a mean over directions. That and the figures below may be far off, and count as no values. In our tests, crystals that were too anharmonic mostly came out at 0.4 to 0.9 times their measured conductivities, but CuI at 4 times. The force constants were fitted to the forces in 70 randomly displaced supercells, with Born charges found by perturbation theory with r²SCAN.", "By direction, the solution came to 1.20 W/(m K) in the plane of a and b, and 0.38 along c.", "The heat capacity is 1.93 MJ/(m³ K). In displacements as large as classical thermal motion's, the cubic forces are 17% of the harmonic ones. The strongest bonds set that figure, which says little of a loosely held atom. Over all the modes, most of which carry little heat, the phonons' widths are on average 13.0% of their frequencies, and would be 5.3% without four-phonon scattering. Four-phonon collisions make 41% of the scattering of those that carry the heat.", "Half of the heat is carried by phonons below 62 cm⁻¹, and nine tenths below 397, in a spectrum that reaches 917 and whose widest gap runs from 577 to 682. Half is carried by free paths of over 1.8 nm, in modes that hold 1.9% of the heat capacity. Half is carried by phonons that are faster than 2.1 km/s, and half by those that live longer than 0.80 ps. These medians follow whichever modes still carry the heat, so more scattering can raise them. Those figures are of the mean over directions. In the worst one, half of the heat is carried by modes that hold 0.16% of the heat capacity, and the carriers' velocities have a median component that way of 1.9 km/s, and their lifetimes a median of 3.9 ps. In the best, those are 1.5%, 1.8 km/s and 0.67 ps.", "By frequency, in steps of 100 cm⁻¹ from zero, the shares of the heat are 63, 12, 6, 9, 2, 2, 0 and 3%, with 3% above 800. By branch, counted from the lowest at each wavevector, the first 6 carry 14, 13, 6, 2, 16 and 2%, and the other 54 together 48%.", "These are the 8 modes with the largest shares of the heat on this mesh of 405 wavevectors, each with its number of equivalent wavevectors, its frequency, speed and lifetime, and their joint share: branch 5 at q = (1/9, 0, 1/5), ×12, 47 cm⁻¹, 5.0 km/s, 3.7 ps, 10.5%; branch 1 at q = (1/9, 0, 0), ×6, 15 cm⁻¹, 2.0 km/s, 20 ps, 5.3%; branch 2 at q = (1/9, 0, 0), ×6, 25 cm⁻¹, 3.0 km/s, 7.4 ps, 4.8%; branch 2 at q = (1/9, 0, 1/5), ×12, 27 cm⁻¹, 2.8 km/s, 4.4 ps, 4.0%; branch 5 at q = (1/9, 0, 2/5), ×12, 51 cm⁻¹, 4.2 km/s, 2.1 ps, 3.2%; branch 1 at q = (1/9, 0, 1/5), ×12, 19 cm⁻¹, 1.9 km/s, 6.2 ps, 2.7%; branch 3 at q = (0, 0, 1/5), ×2, 15 cm⁻¹, 2.8 km/s, 18 ps, 2.3%; branch 2 at q = (0, 0, 1/5), ×2, 10 cm⁻¹, 1.9 km/s, 27 ps, 1.5%. The modes nearest Γ also stand for the longer waves that the mesh misses, so their shares, and those of the lowest frequencies, depend on the mesh. The four-phonon rates are sampled at random, so the lifetime and share of a mode that is scattered mostly that way can be far off.", "It would be 64% higher without four-phonon scattering, the same with one isotope of each element, and the same by relaxation times, which treat every collision as resisting the flow. Tunnelling between modes gives 45% of it, or 0.41 W/(m K), which is left out of the shares of the heat above. Our own correction for the longest sound waves, which phono3py's mesh samples poorly, gives 7% of the conductivity. In grains of 100 nm, whose walls scatter every phonon, it is 0.88 W/(m K), or 95% as much. That includes 0.41 W/(m K) of tunnelling, which was calculated again with the walls' scattering added to the modes' widths. Of the heat in those grains, tunnelling aside, half is carried below 73 cm⁻¹ and nine tenths below 419, and the lowest three branches carry 29%. With tunnelling, the conductivity within such a grain is 1.15 W/(m K) along a, 1.15 along b and 0.34 along c. Tunnelling isn't calculated again for the mean values without four-phonon scattering and with one isotope of each element, but is held at 0.41 W/(m K).", "By the fitted force constants, the lowest optical mode at Γ is 40 cm⁻¹, moving the atoms mostly perpendicular to c, with 44% of its kinetic energy on Se (28% on Se1 and 16% on Se2), 23% on O (16% on O1), 19% on Rb and 13% on Sc; and the lowest mode of the waves that double the cell, at A, is 25 cm⁻¹, moving the atoms mostly perpendicular to c, with 40% of its kinetic energy on Se (21% on Se1 and 19% on Se2), 26% on O (14% on O2 and 13% on O1), 22% on Rb and 12% on Sc. Under 40 cm⁻¹ the fit can be off by tens of cm⁻¹, and can hide a weak instability. A mode can be low because its atoms are heavy, so these shares needn't show which atom is held most loosely.", "At 300 K its phonons are strongly damped. Heat then also shifts their frequencies, which is left out, and can change the value by a third or more. The widths and the four-phonon share may be too high, and the conductivity too low, since the crystal has stiff bonds, with phonons up to 917 cm⁻¹, and where such bonds swing, as in a molecular ion, this method can overstate four-phonon scattering.", "A separate calculation of its harmonic spectrum, by frozen waves, found no imaginary mode at its own wavevectors."]}, "run_times": {"this_property": ["Drawing of randomly displaced supercells: 2 s on 4 vCPUs (AMD EPYC).", "r²SCAN single point, 62 runs: from 8 s (80 atoms, 3 k-points) to 27 s (100 atoms, 6 k-points) on 16 vCPUs, summing to 14 min.", "r²SCAN single point, 12 runs (60 atoms): from 15 s (3 k-points) to 26 s (4 k-points) on 4 vCPUs (AMD EPYC), summing to 3.8 min.", "r²SCAN DFPT permittivity and Born charges with their ground state (20 atoms, 32 k-points, further k-points of its own for the field's response): 23 s on 16 vCPUs (Intel Xeon).", "phono3py and FourPhonon, phonon Boltzmann transport with three-phonon scattering and randomly sampled four-phonon processes, after a fit of force constants to given forces (20 atoms, 405 three-phonon q-points): 5.3 min on 16 vCPUs (AMD EPYC).", "Together these used 5.6 vCPU-hours."]}}